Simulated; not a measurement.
{"formula": "Ca4Te2SeS", "space_group": "P2/m", "property": "Seebeck coefficient against doping and temperature", "of": {"carriers": "holes"}, "method": {"name": "Boltzmann equation at a constant relaxation time, on r²SCAN's bands with spin–orbit coupling and without rVV10", "program": "The DFT code and BoltzTraP2 26.3.1", "known_error": "In our only tests with gaps over 1 eV in r²SCAN, on three oxides and TiCoSb, whose gaps reach 2.2 eV, it fell short of all 14 measured coefficients, typically by a third."}, "notes": ["BoltzTraP2 interpolated the bands from 387 k-points that symmetry leaves distinct, and misses further points near the edges by about 1 meV.", "Each mass is that of one parabolic band with as many holes and the same conductivity or Seebeck coefficient.", "The values without an axis are for grains of all orientations side by side. In so low a symmetry the axes are the conductivity's principal ones, which are found anew at each doping and temperature.", "While one sign of carrier conducts, the coefficient depends on how the relaxation time changes with energy, and not on its length. The second set of values has scattering in proportion to the density of states, which in doped crystals missed measurements by more, nearly always falling short, and sometimes had the wrong sign.", "Doping only moves the Fermi level in the static crystal's bands, which is crude at 10²¹ per cm³. Phonon drag and polarons are left out, and whether the crystal can be so doped or so heated isn't calculated.", "The remaining notes are on the crystal's structure and ground state.", "The gap in r²SCAN+rVV10 is typically 20 to 30% too narrow, by our tests.", "With spin–orbit coupling a gap in r²SCAN+rVV10 is usually too narrow, so it needn't be nearer the real one than the gap without."], "caution": "Some of these results are doubtful; see the notes after them.", "values": {"net_doping_per_cm3": [1e+18, 1e+19, 1e+20, 1e+21], "seebeck_coefficient_microvolt_per_K": {"300 K": [392, 204, 71, 31], "600 K": [496, 302, 138, 59], "900 K": [568, 373, 196, 84]}, "seebeck_coefficient_with_scattering_by_density_of_states_microvolt_per_K": {"300 K": [330, 147, 25, 9], "600 K": [423, 230, 65, 12], "900 K": [483, 287, 108, 17]}, "seebeck_coefficient_by_axis_microvolt_per_K": {"best conducting": {"300 K": [392, 204, 71, 32], "600 K": [496, 302, 139, 63], "900 K": [571, 375, 199, 91]}, "second": {"300 K": [392, 204, 70, 32], "600 K": [496, 302, 138, 60], "900 K": [569, 373, 197, 84]}, "third": {"300 K": [394, 206, 72, 20], "600 K": [496, 301, 133, 38], "900 K": [559, 363, 181, 56]}}, "conductivity_over_relaxation_time_1e18_per_ohm_m_s": {"300 K": [0.061, 0.59, 4.6, 26], "600 K": [0.05, 0.49, 4.1, 25], "900 K": [0.041, 0.41, 3.6, 24]}, "conductivity_over_relaxation_time_by_axis_1e18_per_ohm_m_s": {"best conducting": {"300 K": [0.08, 0.77, 6.0, 35], "600 K": [0.066, 0.64, 5.4, 35], "900 K": [0.055, 0.54, 4.8, 33]}, "second": {"300 K": [0.076, 0.73, 5.7, 33], "600 K": [0.062, 0.61, 5.1, 32], "900 K": [0.052, 0.51, 4.6, 31]}, "third": {"300 K": [0.027, 0.26, 2.1, 9.0], "600 K": [0.022, 0.22, 1.8, 8.6], "900 K": [0.018, 0.18, 1.6, 8.0]}}, "undoped_seebeck_coefficient_microvolt_per_K": {"900 K": -271}, "undoped_seebeck_coefficient_with_scattering_by_density_of_states_microvolt_per_K": {"900 K": 155}, "undoped_seebeck_coefficient_by_axis_microvolt_per_K": {"best conducting": {"900 K": -127}, "second": {"900 K": -164}, "third": {"900 K": -639}}, "undoped_conductivity_over_relaxation_time_1e18_per_ohm_m_s": {"900 K": 0.00039}, "undoped_conductivity_over_relaxation_time_by_axis_1e18_per_ohm_m_s": {"best conducting": {"900 K": 0.00044}, "second": {"900 K": 0.00043}, "third": {"900 K": 0.0003}}, "undoped_carriers_of_each_sign_per_cm3": {"900 K": 3700000000000000.0}, "fermi_level_below_the_valence_band_top_eV": {"300 K": [-0.05, 0.02, 0.14, 0.42], "600 K": [-0.17, -0.05, 0.11, 0.41], "900 K": [-0.32, -0.13, 0.07, 0.39]}, "conductivity_mass_in_electron_masses": {"300 K": [0.46, 0.48, 0.61, 1.1], "600 K": [0.56, 0.58, 0.68, 1.1], "900 K": [0.68, 0.69, 0.77, 1.2]}, "seebeck_mass_in_electron_masses": {"300 K": [0.45, 0.46, 0.52, 1.0], "600 K": [0.51, 0.52, 0.58, 1.0], "900 K": [0.6, 0.6, 0.66, 0.98]}, "highest_power_factor_over_relaxation_time_1e10_W_per_m_K2_s": {"300 K": 2.7, "600 K": 9.2, "900 K": 18}, "doping_at_that_power_factor_per_cm3": {"300 K": 3e+19, "600 K": 7e+20, "900 K": 6e+20}, "seebeck_coefficient_at_that_power_factor_microvolt_per_K": {"300 K": 137, "600 K": 71, "900 K": 102}, "with_a_coefficient_of_at_least_100_microvolt_per_K": {"highest_power_factor_over_relaxation_time_1e10_W_per_m_K2_s": {"600 K": 8.2}, "doping_at_that_power_factor_per_cm3": {"600 K": 2e+20}, "seebeck_coefficient_at_that_power_factor_microvolt_per_K": {"600 K": 101}}, "gap_of_these_bands_eV": 1.56}, "structure": {"cell": {"a": 7.418, "b": 4.283, "c": 7.459, "beta": 109.35}, "sites": [["Ca", "2m", 0.2477, 0, 0.7303], ["Ca", "2n", 0.2614, 0.5, 0.272], ["Te", "1a", 0, 0, 0], ["Te", "1e", 0.5, 0.5, 0], ["Se", "1f", 0, 0.5, 0.5], ["S", "1g", 0.5, 0, 0.5]], "relaxed_in": "r²SCAN+rVV10", "starting_structure": "a calculated one from the Alexandria database"}, "ground_state": {"method": "r²SCAN+rVV10", "program": "dft", "energy_above_hull_meV_per_atom": 40, "magnetic_order": "none"}, "notes_on_the_results": {"notes": ["The bands have a gap of 1.56 eV, against a gap of 1.80 eV without spin–orbit coupling.", "Within 0.3 eV of their top, the valence bands have maxima at Γ (one valley) and at Γ (one valley, 0.30 eV lower).", "The undoped values hang on the gap, and the coefficient above all on the assumption that electrons and holes have the same relaxation time. At 900 K the two sets disagree even in its sign, so the bands alone don't settle it. At 900 K they hold only for a perfect crystal, since a real one's defects can outnumber so few carriers. At 300 and 600 K the gap is too wide for the sums to give them.", "The highest power factor is sought among the dopings of 10¹⁷ to 10²¹ per cm³ that give the coefficient the carriers' own sign, and leave the Fermi level within 0.5 eV of the gap. At 600 K its coefficient is under 100 μV/K in size, so the carriers' own conduction of heat would leave a poor thermoelectric."]}, "run_times": {"this_property": ["r²SCAN single point, 2 runs (8 atoms): 10 s (48 k-points) and 22 s (168 k-points) on 4 vCPUs (AMD EPYC).", "r²SCAN single point with band energies, 2 runs (8 atoms, 48 k-points): 16 s (bands at 20 k-points) and 26 s (bands at 108 k-points) on 4 vCPUs (AMD EPYC).", "r²SCAN+SOC single point with band energies, 3 runs (8 atoms, 48 k-points): from 21 s (bands at 52 k-points) to 35 s (bands at 203 k-points) on 16 vCPUs, summing to 83 s.", "BoltzTraP2, band interpolation and Boltzmann transport (8 atoms, 6 bands, 387 irreducible k-points): 6 s on 4 vCPUs (AMD EPYC).", "BoltzTraP2, band interpolation and search for valleys (8 atoms, 6 bands, 387 irreducible k-points): 4 s on 4 vCPUs (AMD EPYC).", "Together these used 28 vCPU-minutes."]}}